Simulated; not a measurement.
{"molecule": "Mo(PMe3)", "what": "The cross section and rate for the ionisation of (trimethylphosphine)molybdenum by electrons, with its polarisability, in the gas", "formula": "C3H9MoP", "ligands": {"PMe3": "trimethylphosphine"}, "about": "Each species is calculated as one molecule in vacuum, in its lowest form found. Molecules are chosen to fill series, and some have never been made.", "series": ["The ions of M(PMe3), in the gas", "The ions of MoL (L neutral), in the gas", "The ions of MoClₙ(PMe3), in the gas", "The ions of Mo(CO)ₙ(PMe3), in the gas"], "method": {"structure": "The lowest form found of the neutral, a septet, from starts that the learned potential OrbMol-v2 proposed. It was relaxed in ωB97X-D3(BJ), in PySCF.", "cross_section": "The binary-encounter-Bethe (BEB) model of Kim and Rudd (Phys. Rev. A 50, 3954), a formula with no fitted constant, on the binding and kinetic energies of Hartree–Fock orbitals from PySCF 2.15.1. Those are in def2-TZVP. The level with the largest share (96%) of the orbital that ωB97X-D3(BJ)'s ion lacks is moved to ωB97M-V's vertical ionisation energy, as is any that lies above that, and the others keep Hartree–Fock's energies, which are often too deep. The rates depend strongly on those levels, so they're rougher than the peak. It's the total over all the ions that a collision gives, but leaves out excitation followed by autoionisation. Orbitals of like energies are listed together. Atoms beyond Ne have that basis uncontracted, and SBKJC core potentials, after Huo and Kim (Chem. Phys. Lett. 319, 576). Ionisation from those cores is left out.", "on_G₀W₀'s_levels": "The same sum, on ωB97X-D3(BJ)'s orbitals in that basis, with their binding energies from PySCF's G₀W₀ (density-fitted, by analytic continuation), and with no level moved. Each estimates a band of the photoelectron spectrum, without spin–orbit coupling, though beyond about 20 eV a real band often breaks up into satellites. Levels that DFT puts deeper than 40 eV only keep DFT's energies, and are marked so. A level's make-up is Löwdin's, in the free atoms' orbitals. Each spin has levels of its own, which only roughly stand for the ion's multiplets.", "dipole_and_polarisability": "ωB97M-V without its VV10 term, in PySCF, with all electrons in x2c-TZVPPall and diffuse functions. The polarisability is the electronic part alone, from the dipole in small static fields."}, "checks_against_measurements": ["On 1 measured peak cross section of a transition metal's compound, BEB on Hartree–Fock's levels is off by 0.30 Å² (2.0%), but that is too few to judge. BEB on G₀W₀'s levels is off by 9.7%.", "The rates, and the cross sections away from the peak, aren't checked.", "On 23 measured first photoelectron bands of transition metals' compounds (mostly closed shells), G₀W₀ is off by a mean of 0.25 eV (2.6%) and at most 0.7 eV, which passes the limit of 5% that was set beforehand. Their deeper levels aren't checked.", "On 16 measured polarisabilities (of hydrides, halides, three metallocenes and OsO4), ωB97M-V is off by a mean of 0.31 Å³ (3.6%), which passes the limit of 6% that was set beforehand, as do its trends. It had no case like this one, so this counts as unchecked."], "doubts": ["Some of these results are doubtful; see the notes after them."], "vertical_ionisation_energy_eV": {"ωB97M-V": 4.93, "PBE0-D3(BJ)": 5.01, "r²SCAN-D4": 5.12, "B2GP-PLYP-D3(BJ)": 4.91, "CCSD(T)": 5.06}, "Hartree–Fock_orbitals_[binding_eV,kinetic_eV,electrons]": [[4.9, 11.8, 1, "moved to the ionisation energy"], [7.9, 38.6, 1], [8.8, 49.0, 2], [9.0, 50.7, 2], [10.6, 22.2, 1], [11.6, 26.4, 1], [13.3, 29.0, 4], [15.2, 27.5, 2], [15.7, 26.3, 4], [16.5, 24.1, 4], [17.0, 22.5, 2], [20.3, 21.8, 2], [26.1, 33.6, 4], [28.7, 24.9, 2], [43.1, 50.9, 3], [51.3, 49.1, 3], [75.3, 33.0, 1], [81.5, 32.1, 1], [306.0, 435.9, 6]], "BEB_cross_section_Å²": {"8 eV": 1.87, "10 eV": 3.18, "12 eV": 4.57, "15 eV": 6.59, "20 eV": 10.3, "30 eV": 15.2, "50 eV": 18.6, "70 eV": 18.9, "100 eV": 17.9, "200 eV": 13.8, "500 eV": 7.9, "1000 eV": 4.74}, "its_peak": {"eV": 64, "Å²": 19.0}, "BEB_rate_coefficient_for_Maxwellian_electrons_m³_per_s": {"kT = 2 eV": {"value": 4.6e-15, "with_the_methods'_highest_and_lowest_ionisation_energies": [4e-15, 4.6e-15]}, "kT = 3 eV": {"value": 1.6e-14, "with_the_methods'_highest_and_lowest_ionisation_energies": [1.4e-14, 1.6e-14]}, "kT = 5 eV": {"value": 5.3e-14, "with_the_methods'_highest_and_lowest_ionisation_energies": [5.1e-14, 5.4e-14]}, "kT = 10 eV": {"value": 1.8e-13, "with_the_methods'_highest_and_lowest_ionisation_energies": [1.8e-13, 1.8e-13]}}, "on_G₀W₀'s_levels": {"G₀W₀_levels_[binding_eV,kinetic_eV,electrons,make-up]": [[5.0, 15.7, 1, "61% Mo 5s"], [7.1, 37.8, 1, "67% Mo 4d, 25% Mo 5s"], [7.3, 48.2, 2, "96% Mo 4d"], [7.5, 50.3, 2, "100% Mo 4d"], [9.9, 22.7, 1, "56% P 3p"], [10.6, 25.1, 1, "46% P 3p"], [12.4, 29.6, 4, "60% C 2p"], [14.3, 28.2, 2, "59% C 2p, 39% H 1s"], [14.7, 26.8, 4, "59% C 2p, 36% H 1s"], [15.4, 24.3, 4, "59% C 2p, 30% H 1s"], [15.8, 22.5, 2, "56% C 2p, 30% H 1s"], [18.3, 22.7, 2, "40% C 2p, 28% P 3s"], [23.0, 34.4, 4, "52% C 2s, 36% H 1s"], [24.8, 24.5, 2, "42% C 2s, 24% H 1s"], [40.7, 50.6, 3, "100% Mo 4p", "DFT's"], [44.4, 49.7, 3, "100% Mo 4p", "DFT's"], [68.2, 33.2, 1, "99% Mo 4s", "DFT's"], [71.2, 32.9, 1, "99% Mo 4s", "DFT's"], [280.0, 435.5, 6, "99% C 1s", "DFT's"]], "BEB_cross_section_Å²": {"8 eV": 1.89, "10 eV": 3.7, "12 eV": 5.41, "15 eV": 7.95, "20 eV": 12.4, "30 eV": 18.1, "50 eV": 21.7, "70 eV": 21.9, "100 eV": 20.5, "200 eV": 15.6, "500 eV": 8.89, "1000 eV": 5.32}, "its_peak": {"eV": 61, "Å²": 22.0}, "BEB_rate_coefficient_for_Maxwellian_electrons_m³_per_s": {"kT = 2 eV": 4.8e-15, "kT = 3 eV": 1.8e-14, "kT = 5 eV": 6.3e-14, "kT = 10 eV": 2.1e-13}, "agreement": "Its first level, at 5.01 eV, is 1% above ωB97M-V's vertical ionisation energy. Its peak is 16% above that on Hartree–Fock's levels, and its rate at kT = 3 eV is 12% above theirs."}, "in_ωB97M-V": {"dipole_moment_D": 5.87, "mean_polarisability_Å³": 25.1}, "atoms_in_ωB97X-D3(BJ)_Å": "Mo 0.000 0.000 0.000; C -1.900 3.170 0.958; P -2.048 1.660 -0.061; C -3.653 0.990 0.498; C -2.483 2.355 -1.694; H -1.018 3.743 0.635; H -2.795 3.807 0.877; H -1.752 2.886 2.011; H -4.453 1.745 0.442; H -3.560 0.639 1.537; H -3.927 0.128 -0.128; H -2.720 1.535 -2.388; H -3.347 3.036 -1.631; H -1.620 2.903 -2.099", "notes_on_the_results": {"doubts": ["The quintet of Mo(PMe3) lies too close to its septet to be sure of its spin."]}, "run_times": ["ωB97X-D3(BJ) relaxations of a neutral species, with its vibrations, and its single points in four functionals and with spin–orbit coupling, and its ions at that structure, its Hartree–Fock orbitals and its dipole in small fields, in PySCF (14 atoms): 972 s on 8 vCPUs (AMD EPYC).", "ωB97X-D3(BJ) single points of a neutral and its cation, with the neutral's Hartree–Fock orbitals and G0W0 levels, in PySCF (14 atoms): 219 s on 4 vCPUs (Intel Xeon)."]}